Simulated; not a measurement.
{"formula": "Pd6Zn5In", "space_group": "Cmmm", "property": "relaxed structure and formation energy", "method": {"name": "r²SCAN", "program": "dft", "known_error": "On alloys and other crystals with few anions or none in our tests, it missed measured formation enthalpies by 0.05 eV per atom and volumes by 1.5% on average. Its competing phases and elements may have used any of our builds. Put on one zero, their energies agreed within 0.13 meV per atom in nine of ten, but about one magnetic run in fifty ended in another state."}, "notes": ["A learned potential took the relaxation's first steps, and DFT finished it. No distortion of lower symmetry was looked for, except any that an order of spins or orbitals brings, so the crystal may be unstable against one.", "The hull is built from a list of measured and predicted phases of these elements, in the same method. Most of those were relaxed by a learned potential and then loosely by DFT, which in a few left the potential's cell as it was.", "In our tests the cohesive energies of 22 transition metals missed by 0.4 eV per atom on average, and a compound carries its elements' errors in proportion.", "The states at the Fermi level are averaged over about 0.1 eV.", "A label such as Pd1 counts that element's sites, in the structure's order.", "The formation energy is relative to fcc Pd (ferromagnetic in r²SCAN, unlike the real metal; the moments lower that metal by about 10 meV per Pd atom), hcp Zn and tetragonal In.", "Our list of phases has no other structure of this formula, so none was compared."], "values": {"formation_energy_eV_per_atom": -0.575, "energy_above_hull_meV_per_atom": 17, "cohesive_energy_eV_per_atom": 3.44, "band_gap_eV": 0.0, "states_at_fermi_level_per_eV_per_atom": 0.24, "unenhanced_sommerfeld_coefficient_mJ_per_K2_per_mol_of_atoms": 0.57, "density_g_per_cm3": 10.29, "volume_Å3_per_atom": 14.53, "magnetic_order": "none", "dimensions_of_bonding": 3, "is_polar": false, "nearest_neighbours_Å": {"Pd–Zn": 2.62, "Pd–In": 2.74}, "neighbours": {"Pd1": "6 Zn (2 at 2.62, 2 at 2.63 and 2 at 2.80 Å), 2 In at 2.74 Å and 4 Pd at 2.91 Å", "Pd2": "7 Zn at 2.63 to 2.72 Å, 1 In at 2.74 Å and 4 Pd (2 at 2.86 and 2 at 2.91 Å) [cuboctahedron]", "Zn1": "8 Pd (4 at 2.62 and 4 at 2.67 Å) and 4 Zn at 2.89 Å [cuboctahedron]", "Zn2": "8 Pd (4 at 2.63 and 4 at 2.64 Å) and 4 Zn at 2.89 Å [cuboctahedron]", "Zn3": "8 Pd (2 at 2.65, 4 at 2.72 and 2 at 2.80 Å), 2 Zn at 2.80 Å and 2 In at 2.94 Å [cuboctahedron]", "In": "8 Pd at 2.74 Å and 4 Zn at 2.94 Å [cuboctahedron]"}, "lowest_mixture_of_other_formulas": [{"formula": "PdZn", "space_group": "P4/mmm", "share_of_atoms": 0.833, "formation_energy_eV_per_atom": -0.596, "structure_is_from": "the Materials Project"}, {"formula": "Pd13In9", "space_group": "P-3m1", "share_of_atoms": 0.087, "formation_energy_eV_per_atom": -0.588, "structure_is_by_analogy": true}, {"formula": "Pd2In3", "space_group": "P-3m1", "share_of_atoms": 0.079, "formation_energy_eV_per_atom": -0.556, "structure_is_from": "the Materials Project"}], "energy_above_that_mixture_meV_per_atom": 17}, "structure": {"cell": {"a": 4.082, "b": 12.293, "c": 6.951}, "sites": [["Pd", "4k", 0, 0, 0.2362], ["Pd", "8n", 0, 0.3314, 0.2418], ["Zn", "2b", 0.5, 0, 0], ["Zn", "4i", 0, 0.1669, 0], ["Zn", "4j", 0, 0.1723, 0.5], ["In", "2c", 0.5, 0, 0.5]], "relaxed_in": "r²SCAN", "before_relaxation": {"source": "a calculated one from the Alexandria database", "space_group": "Cmmm", "cell": {"a": 4.151, "b": 12.45, "c": 6.99}, "sites": [["Pd", "4k", 0, 0, 0.2377], ["Pd", "8n", 0, 0.3313, 0.2418], ["Zn", "2b", 0.5, 0, 0], ["Zn", "4i", 0, 0.1664, 0], ["Zn", "4j", 0, 0.1719, 0.5], ["In", "2c", 0.5, 0, 0.5]]}}, "notes_on_the_results": {"notes": ["The relaxed crystal is itself among the listed phases, one from Alexandria.", "No lower state came from starting with parallel spins."]}, "run_times": {"relaxation_and_ground_state": ["The learned potential PET-MAD, first guess at the structure, which DFT may not use (12 atoms): 13 s on 4 vCPUs (AMD EPYC).", "r²SCAN single point, 5 runs (12 atoms): from 15 s (48 k-points, spin-polarised) to 30 s (480 k-points) on 4 vCPUs (AMD EPYC), summing to 1.8 min.", "r²SCAN relaxation, 2 runs (12 atoms): 16 s (216 k-points, 7 steps) and 18 s (480 k-points, 5 steps) on 16 vCPUs (AMD EPYC).", "r²SCAN single point with band energies (12 atoms, 240 k-points, bands at 204 k-points): 19 s on 16 vCPUs (AMD EPYC).", "Together these used 22 vCPU-minutes."]}}